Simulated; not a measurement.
{"material": "amorphous Y₂O₃", "defect": "electrons trapped by the film itself, singly and as a closed-shell pair", "method": "These results are calculated by density functional theory, in the hybrid HSE06 unless a key names another functional. The film is modelled by 6 periodic cells, with no surface, which were chosen from 12 for a low energy and a wide gap. First the learned potential PET-MAD-S 1.6 quenched them from the melt at about 600 K/ps, with springs to keep hot anions from pairing. r²SCAN then aged each by keeping whichever of over 100 local disturbances lowered it, and r²SCAN+rVV10 relaxed it to zero stress. Plain r²SCAN then relaxed its atoms once more. Each site is one cell, with the deepest trap that was found in it at each charge. A pair can lie elsewhere than a single carrier, or switch several bonds, so U needn't be one trap's. Our plane-wave PAW DFT code relaxed each charge at fixed volume and spin, first in r²SCAN (500 eV) from distorted starts and from the neighbouring charges' structures, and then in HSE06 (450 eV) from the best of those, at the k-point (¼, ¼, ¼), with Γ too for the band edges. Spin–orbit coupling and zero-point motion are left out. Charged cells have Kumagai and Oba's correction, and vertical levels that of Gake et al., both in our own code, with the film's dielectric constants from perturbation theory in r²SCAN, at Γ in one to three of its cells.", "known_error": "In our tests, mostly on vacancies, H and main-group guests in oxides and nitrides, a site's thermodynamic level in HSE06 moved by 0.05 eV in VASP at the same structures (root mean square), by 0.2 in a cell four times as large, and by 0.2 with 60% more starts, which moved a mean of six sites by 0.1. Most hardly moved, and a few by 1 eV or more. Those starts moved HSE06's vertical levels by 0.4 eV, and formation energies in both HSE06 and r²SCAN by 0.2, apart from two sites in Si₃N₄. Where we compared them, HSE06's gaps of such cells lay from about 1.5 eV under measured ones (SiO₂ and AlN) to about 1 over (Nb₂O₅), so whether a level near an edge is in a real film's gap isn't settled.", "check_against_measurements": "In HSE06, eleven vertical levels in amorphous oxides were 0.9 eV from measured absorption, photoemission and detrapping energies (root mean square), which misses our bar of 0.6, though an absorption also has the attraction that these leave out. The error in a change was 1.2 eV, against 2.1 for predicting none. HSE06's thermodynamic levels in two silicate glasses failed against redox potentials in melts: under 80% of pairs were in order, and changes were worse than predicting none. A melt compensates each charge and these cells don't, and the errors follow the defect's charge, by about 1 eV for each unit.", "definitions": "A level is the Fermi level at which two relaxed charges are equal in energy, whatever barrier lies between them. A vertical level keeps the atoms of its first charge, and has no attraction between electron and hole. Each method's edges are its own highest filled and lowest empty levels of the same cell with nothing added. They can be tail states, and they and the film's own traps can lie on the miscoordinated atoms that a fast quench leaves. U is the level at which a charge gains an electron less that at which it loses one. A carrier counts as spread if under about half of it lies in a sphere of 15 atoms' volume. So small a cell can't hold a shallow, hydrogen-like state. A state with no unpaired electron is spin-restricted. Each method has its own state of each charge, which is the lowest that it found, except that one with a spread carrier has to be 0.7 eV lower to count. Charges that weren't tried can be lower, as the film itself can trap further carriers. A bond is any contact within 0.45 Å of the covalent radii's sum that no third atom bridges at over 80°.", "charges_tried": ["0", "−1", "−2"], "sites": 6, "levels": [{"charges": "0/−1", "above_valence_edge_in_hse06_ev": {"mean": 4.74, "standard_deviation": 0.13, "sites": 6}, "below_conduction_edge_in_hse06_ev": {"mean": 0.46, "standard_deviation": 0.15, "sites": 6}, "above_valence_edge_by_site_in_hse06_ev": [4.67, 4.78, 4.91, 4.86, 4.63, 4.6], "above_valence_edge_in_r2scan_ev": {"mean": 3.91, "standard_deviation": 0.15, "sites": 6}}, {"charges": "−1/−2", "above_valence_edge_in_hse06_ev": {"mean": 4.9, "standard_deviation": 0.24, "sites": 6}, "below_conduction_edge_in_hse06_ev": {"mean": 0.29, "standard_deviation": 0.25, "sites": 6}, "above_valence_edge_by_site_in_hse06_ev": [4.72, 5.16, 5.24, 4.68, 4.84, 4.8], "above_valence_edge_in_r2scan_ev": {"mean": 4.14, "standard_deviation": 0.22, "sites": 6}}, {"charges": "0/−2", "above_valence_edge_in_hse06_ev": {"mean": 4.82, "standard_deviation": 0.16, "sites": 6}, "below_conduction_edge_in_hse06_ev": {"mean": 0.37, "standard_deviation": 0.18, "sites": 6}, "above_valence_edge_by_site_in_hse06_ev": [4.7, 4.97, 5.07, 4.77, 4.73, 4.7], "above_valence_edge_in_r2scan_ev": {"mean": 4.03, "standard_deviation": 0.17, "sites": 6}}], "vertical_levels": [{"from_charge": "−1", "to_charge": "0", "above_valence_edge_in_hse06_ev": {"mean": 3.52, "standard_deviation": 0.22, "sites": 6}, "below_conduction_edge_in_hse06_ev": {"mean": 1.68, "standard_deviation": 0.28, "sites": 6}, "above_valence_edge_by_site_in_hse06_ev": [3.29, 3.57, 3.69, 3.76, 3.6, 3.21]}, {"from_charge": "−1", "to_charge": "−2", "above_valence_edge_in_hse06_ev": {"mean": 5.74, "standard_deviation": 0.14, "sites": 4}, "below_conduction_edge_in_hse06_ev": {"mean": -0.57, "standard_deviation": 0.14, "sites": 4}, "above_valence_edge_by_site_in_hse06_ev": [5.84, null, null, 5.88, 5.66, 5.58], "notes_on_hse06": ["At 4 of the 6 sites it lies within the conduction band.", "At 2 of the 6 sites there is no value, as a carrier lay away from the defect, the orbital nearest the gap wasn't the defect's, the changed state wasn't found on it, or a calculation failed. The mean leaves such sites out."]}, {"from_charge": "−2", "to_charge": "−1", "above_valence_edge_in_hse06_ev": {"mean": 3.93, "standard_deviation": 0.23, "sites": 6}, "below_conduction_edge_in_hse06_ev": {"mean": 1.26, "standard_deviation": 0.29, "sites": 6}, "above_valence_edge_by_site_in_hse06_ev": [3.62, 4.14, 4.24, 3.75, 3.97, 3.88]}], "u_by_charge_in_hse06_ev": {"−1": {"mean": 0.16, "standard_deviation": 0.2, "sites": 6}}, "states_in_hse06": [{"charge": "0", "sites_where_it_is_the_lowest_of_the_charges_tried_somewhere_in_the_gap": 6, "sites_by_unpaired_electrons": {"0": 6}}, {"charge": "−1", "sites_by_where_its_carriers_lie": {"bound": 6}, "sites_where_it_is_the_lowest_of_the_charges_tried_somewhere_in_the_gap": 5, "sites_by_unpaired_electrons": {"1": 6}, "sites_by_element_with_most_spin": {"Y": 6}}, {"charge": "−2", "sites_by_where_its_carriers_lie": {"bound": 6}, "sites_where_it_is_the_lowest_of_the_charges_tried_somewhere_in_the_gap": 6, "sites_by_unpaired_electrons": {"0": 6}}], "film": {"cells": 6, "atoms_in_a_cell": {"O": 63, "Y": 42}, "atoms_of_all_its_cells_by_number_of_bonds_in_r2scan": {"O": {"3": 35, "4": 296, "5": 45, "6": 2}, "Y": {"5": 39, "6": 160, "7": 53}}, "density_in_r2scan_rvv10_g_per_cm3": 5.09, "static_dielectric_constant_in_r2scan": 17.94, "electronic_dielectric_constant_in_r2scan": 3.91, "gap_in_hse06_ev": 5.2, "gap_in_r2scan_ev": 4.19}, "run_times": ["a batch of r²SCAN relaxations in our DFT code, 70 runs (105 atoms): 15 to 1,179 s each on 16 vCPUs (AMD EPYC, Intel Xeon).", "a batch of r²SCAN single points in our DFT code, 6 runs (105 atoms): 10 to 14 s each on 16 vCPUs (AMD EPYC).", "a batch of HSE06 relaxations in our DFT code, 26 runs (105 atoms): 79 to 3,243 s each on 16 vCPUs (AMD EPYC, Intel Xeon).", "a batch of HSE06 single points in our DFT code, 12 runs (105 atoms): 34 to 653 s each on 16 vCPUs (AMD EPYC)."]}